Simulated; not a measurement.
{"formula": "CsTlGeI4", "space_group": "I4mm", "property": "electric field gradients and quadrupole couplings", "method": {"name": "r²SCAN+rVV10", "program": "dft", "known_error": "In our tests on 74 crystals, 83 quadrupole couplings of various elements lay typically 10% from the measured ones, and within 25% four times in five, though small ones can be far off."}, "notes": ["The gradients are for atoms at rest. Vzz is the tensor's principal value of largest size. A coupling is the size of eQVzz/h, for the isotope's tabulated quadrupole moment Q (Stone, IAEA, INDC(NDS)-0833, 2021). A site's number counts its element's sites in the structure's order.", "Spin–orbit coupling is left out, which can move the gradients at and beside Tl and I. In our tests it moved some heavy elements' by next to nothing, and Bi's in Bi₂Se₃ by over half.", "We haven't compared a gradient at Tl with measurement, so the known error doesn't cover it.", "The remaining notes are on the crystal's structure and ground state.", "Without spin–orbit coupling, the gap in r²SCAN+rVV10 of a halide of Tl or Pb is typically about 10% too narrow.", "With spin–orbit coupling a gap in r²SCAN+rVV10 is usually too narrow, so it needn't be nearer the real one than the gap without."], "values": {"sites": {"Cs": {"Vzz_1e21_V_per_m2": -0.56, "asymmetry": 0.0, "isotope": "133Cs", "quadrupole_coupling_size_MHz": 0.047, "highest_NQR_line_MHz": 0.01}, "Tl": {"Vzz_1e21_V_per_m2": -14.3, "asymmetry": 0.0}, "Ge": {"Vzz_1e21_V_per_m2": 0.42, "asymmetry": 0.0, "isotope": "73Ge", "quadrupole_coupling_size_MHz": 1.97, "highest_NQR_line_MHz": 0.329}, "I1": {"Vzz_1e21_V_per_m2": 20.2, "asymmetry": 0.0, "Vzz_axis": "along c (along its bonds to Ge and Tl)", "isotope": "127I", "quadrupole_coupling_size_MHz": 337, "highest_NQR_line_MHz": 101}, "I2": {"Vzz_1e21_V_per_m2": 33.6, "asymmetry": 0.0, "Vzz_axis": "along c (towards a neighbouring Ge)", "isotope": "127I", "quadrupole_coupling_size_MHz": 560, "highest_NQR_line_MHz": 168}, "I3": {"Vzz_1e21_V_per_m2": 46.2, "asymmetry": 0.1, "Vzz_axis": "at right angles to c (towards a neighbouring Ge)", "isotope": "127I", "quadrupole_coupling_size_MHz": 768, "highest_NQR_line_MHz": 230}}}, "structure": {"cell": {"a": 5.776, "c": 18.214}, "sites": [["Cs", "2a", 0, 0, 0], ["Tl", "2a", 0, 0, 0.2788], ["Ge", "2a", 0, 0, 0.6461], ["I", "2a", 0, 0, 0.4639], ["I", "2a", 0, 0, 0.8004], ["I", "4b", 0, 0.5, 0.1437]], "relaxed_in": "r²SCAN+rVV10", "starting_structure": "a calculated one from the Alexandria database"}, "ground_state": {"method": "r²SCAN+rVV10", "program": "dft", "energy_above_hull_meV_per_atom": 58, "magnetic_order": "none"}, "notes_on_the_results": {"notes": ["By Löwdin's projections, I1's p orbital along the axis of Vzz holds 1.68 electrons, and the two across it 1.85 each on average; I2's p orbital along the axis of Vzz holds 1.55 electrons, and the two across it 1.86 each on average; I3's p orbital along the axis of Vzz holds 1.48 electrons, and the two across it 1.84 each on average. These counts move charge from anions to cations, so they compare only between sites with like neighbours, and to about 0.03 electron. In our tests such counts followed large changes of a gradient, but not always those of about 10%."]}, "run_times": {"this_property": ["r²SCAN+rVV10 single point with electric field gradients (7 atoms, 147 k-points): 48 s on 4 vCPUs (Intel Xeon).", "r²SCAN+rVV10 single point (7 atoms, 147 k-points): 44 s on 4 vCPUs (Intel Xeon).", "Together these used 6.1 vCPU-minutes."]}}